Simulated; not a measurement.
{"formula": "BaSn2O3", "space_group": "Imma", "property": "elastic stiffness", "method": {"name": "r²SCAN, from the stresses under strains of about 1% with the atoms relaxed, at 0 K", "program": "dft", "known_error": "In our tests of r²SCAN on semiconductors and insulators without moments, the bulk modulus was typically 6% from the measured one (167 crystals), and the shear modulus 4%, mostly too high (57)."}, "notes": ["The constants are the independent ones, in Voigt's notation, with x along a and y in the plane of a and b.", "The first three moduli are a polycrystal's, as Hill's means of Reuss's and Voigt's bounds, and they give the sound speeds and the Debye temperature. The hydrostatic bulk modulus is a single crystal's, in the limit of zero pressure. The minimum conductivity is Cahill's estimate of what vibrations alone would carry in the same solid fully disordered, at high temperature, and isn't the crystal's.", "An elastically stable crystal can still have unstable vibrations.", "The values leave out spin–orbit coupling."], "caution": "Some of these results are doubtful; see the notes after them.", "values": {"bulk_modulus_GPa": 36.3, "shear_modulus_GPa": 8.7, "young_modulus_GPa": 24.3, "poisson_ratio": 0.39, "elastically_stable": true, "elastic_constants_GPa": {"C11": 76.2, "C12": 35.6, "C13": 33.4, "C22": 80.6, "C23": 23.8, "C33": 32.1, "C44": 4.6, "C55": 1.7, "C66": 25.1}, "density_g_per_cm3": 5.44, "hydrostatic_bulk_modulus_GPa": 30.9, "bulk_modulus_bounds_GPa": [30.9, 41.6], "shear_modulus_bounds_GPa": [4.8, 12.7], "universal_anisotropy_index": 8.6, "bulk_over_shear_modulus": 4.15, "young_moduli_along_x_y_z_GPa": [39.6, 60.1, 16.4], "linear_compressibilities_along_x_y_z_per_TPa": [-2.15, 4.48, 30.1], "longitudinal_sound_speed_km_per_s": 2.97, "transverse_sound_speed_km_per_s": 1.27, "mean_sound_speed_km_per_s": 1.43, "debye_temperature_K": 153, "minimum_lattice_thermal_conductivity_W_per_m_K": 0.4}, "structure": {"cell": {"a": 6.203, "b": 8.119, "c": 10.253}, "sites": [["Ba", "4e", 0, 0.25, 0.0459], ["Sn", "8h", 0, 0.0013, 0.6543], ["O", "4e", 0, 0.25, 0.3143], ["O", "8f", 0.2789, 0, 0]], "relaxed_in": "r²SCAN", "starting_structure": "a calculated one from the Open Quantum Materials Database"}, "ground_state": {"method": "r²SCAN", "program": "dft", "energy_above_hull_meV_per_atom": 98, "magnetic_order": "none"}, "notes_on_the_results": {"notes": ["The crystal is so anisotropic that its polycrystal's shear modulus, and what follows from that, is only a rough guide.", "The remaining notes are on the crystal's structure and ground state.", "Another structure of this formula, one from OQMD in space group C2/c, lies 15 meV per atom below the crystal.", "At its size, the gap in r²SCAN is typically 20 to 40% too narrow, by our tests, and can be under half the real one."]}, "run_times": {"this_property": ["r²SCAN relaxation in a fixed cell for the elastic constants, 7 runs (12 atoms, 240 k-points): from 13 s (3 steps) to 29 s (5 steps) on 16 vCPUs (AMD EPYC), summing to 2.9 min.", "r²SCAN single point for the elastic constants (12 atoms, 240 k-points): 17 s on 4 vCPUs (AMD EPYC).", "Together these used 48 vCPU-minutes."]}}